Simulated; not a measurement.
{"formula": "Zr4GeC3", "space_group": "P6_3/mmc", "property": "orbital make-up of the electronic states", "method": {"name": "r²SCAN, with Löwdin's projections of the states", "program": "our DFT code", "known_error": "In our tests on 61 crystals, our DFT code and VASP agreed within 0.05 eV on a centre and 1 point on a share nine times in ten, but another choice of orbitals often changes a share by 10 to 60% of itself, and typically moves a centre by 0.1 eV, or by 0.3 for an early metal's d and 0.7 for a metal's p."}, "notes": ["Our DFT code projects the states on free atoms' orbitals, made orthogonal by Löwdin's method, and our own script averages over energy, so counts and shares are approximate.", "A shell's centre is the mean energy of the middle 80% of its filled states, over all its element's atoms, and its marks are the means around their 10% and 90% points. Its count includes its share of the bonds, so a formally empty shell has one too.", "Energies are from the Fermi level, and states are counted down to −17 eV. A shell may have gaps between its marks, so its centre is a mean and needn't be a level. Weight in a distant band can pull a mark far out, and the centre too.", "Densities of states are of both spins, and are converged to about 5%, except beside narrow peaks and in dips. Those at the Fermi level are averaged over about 0.1 eV, so beside a steep edge they take in its tail.", "The rest of the states lies in shells that aren't named, such as most elements' outer s, or in no orbital, as between the atoms. Most metals' empty p shells aren't projected on, so their neighbours' counts and shares take in part of that weight."], "structure": {"cell": {"a": 3.355, "c": 24.365}, "sites": [["Zr", "4e", 0, 0, 0.162], ["Zr", "4f", "1/3", "2/3", 0.0539], ["Ge", "2c", "1/3", "2/3", 0.25], ["C", "2a", 0, 0, 0], ["C", "4f", "1/3", "2/3", 0.6137]], "relaxed_in": "r²SCAN", "starting_structure": "a calculated one from the Open Quantum Materials Database"}, "values": {"filled_shells": {"Zr 4d": {"electrons_per_atom": 2.8, "centre_eV": null, "lower_mark_eV": null, "upper_mark_eV": -1.2}, "Ge 4s": {"electrons_per_atom": 1.5, "centre_eV": -8.69, "lower_mark_eV": -10.1, "upper_mark_eV": -5.6}, "Ge 4p": {"electrons_per_atom": 2.9, "centre_eV": -2.72, "lower_mark_eV": -5.5, "upper_mark_eV": -1.2}, "C 2p": {"electrons_per_atom": 3.3, "centre_eV": -3.15, "lower_mark_eV": -4.6, "upper_mark_eV": -2.0}}, "states_at_the_fermi_level_per_eV_per_atom": 0.24, "mean_states_per_eV_per_atom_in_ranges_from_the_fermi_level": {"−1.5 to 0 eV": 0.19, "−0.3 to 0 eV": 0.19, "0 to 0.3 eV": 0.29, "0 to 1.5 eV": 0.38}, "shares_at_the_fermi_level_percent": {"Zr 4d": 73, "C 2p": 12, "Ge 4p": 11, "Ge 4s": 1, "the rest": 4}, "states_at_the_fermi_level_per_eV_per_atom_of_its_element": {"Zr 4d": 0.34, "Ge 4s": 0.012, "Ge 4p": 0.21, "C 2p": 0.072}}, "ground_state": {"method": "r²SCAN", "program": "our DFT code", "energy_above_hull_meV_per_atom": 0, "magnetic_order": "none"}, "notes_on_the_results": {"notes": ["Part of Zr 4d lies far down, among the s bands, which pull its lower mark down to −8.9 eV, and can pull its centre too, which comes out at −3.34 eV, so neither is given as a value.", "Within 1.5 eV of the Fermi level the density of states, per eV and atom and averaged over about 0.1 eV, is highest (0.48) at +1.20 eV. Within 1.5 eV of the Fermi level it is lowest (0.12) at −0.60 eV."]}, "run_times": {"this_property": ["Our DFT code, r²SCAN single point with density of states (16 atoms, 432 k-points, 1,587-point k-mesh for the density of states): 21 s on 16 vCPUs (AMD EPYC)."]}}